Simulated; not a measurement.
{"formula": "Ba3TlBr", "space_group": "P2_1/m", "property": "relaxed structure and formation energy", "method": {"name": "r²SCAN+rVV10", "program": "our DFT code", "known_error": "On compounds with a large volume per atom in our tests, it missed measured formation enthalpies by 0.06 eV per atom and volumes by 1.7% on average. Its competing phases and elements may have used any of our builds. Put on one zero, their energies agreed within 0.13 meV per atom in nine of ten, but about one magnetic run in fifty ended in another state."}, "notes": ["The values with spin–orbit coupling rest on a further run, with no atom moved and the spins started along c. All the others leave it out. In our tests on six compounds, our DFT code and VASP differed by 0.01 eV per atom on average in the coupling's effect on the formation energy.", "The hull is built from a list of measured and predicted phases of these elements, in the same method. Most of those were relaxed by a learned potential and then loosely by DFT, which in a few left the potential's cell as it was.", "Without spin–orbit coupling, which lowers free atoms of Tl, Pb, Bi and Po, the cohesive energy is too high.", "The states at the Fermi level are averaged over about 0.1 eV.", "A label such as Ba1 counts that element's sites, in the structure's order.", "The formation energy is relative to bcc Ba, hcp Tl and solid Br₂.", "Our list of phases has no other structure of this formula, so none was compared.", "r²SCAN+rVV10 can give a metal moments that are too large, or that the real one lacks, and can choose the wrong order."], "caution": "Some of these results are doubtful; see the notes after them.", "structure": {"cell": {"a": 9.679, "b": 4.781, "c": 9.733, "beta": 105.17}, "sites": [["Ba", "2e", 0.0633, 0.25, 0.2608], ["Ba", "2e", 0.3189, 0.25, 0.9771], ["Ba", "2e", 0.6129, 0.25, 0.3821], ["Tl", "2e", 0.6689, 0.25, 0.7596], ["Br", "2e", 0.1364, 0.25, 0.6255]], "relaxed_in": "r²SCAN+rVV10", "before_relaxation": {"source": "a calculated one from the Alexandria database", "space_group": "P2_1/m", "cell": {"a": 9.879, "b": 4.834, "c": 9.939, "beta": 104.81}, "sites": [["Ba", "2e", 0.0713, 0.25, 0.2682], ["Ba", "2e", 0.3153, 0.25, 0.9754], ["Ba", "2e", 0.6083, 0.25, 0.3794], ["Tl", "2e", 0.6675, 0.25, 0.7618], ["Br", "2e", 0.1377, 0.25, 0.6289]]}}, "values": {"formation_energy_eV_per_atom": -1.008, "energy_above_hull_meV_per_atom": 12, "cohesive_energy_eV_per_atom": 3.11, "band_gap_eV": 0.0, "states_at_fermi_level_per_eV_per_atom": 0.5, "unenhanced_sommerfeld_coefficient_mJ_per_K2_per_mol_of_atoms": 1.18, "density_g_per_cm3": 5.32, "volume_Å3_per_atom": 43.47, "magnetic_order": "ferrimagnetic", "kind_of_order_is_decided_in_this_method": false, "net_moment_μB_per_formula_unit": 0.44, "formation_energy_with_spin_orbit_eV_per_atom": -1.034, "band_gap_with_spin_orbit_eV": 0.0, "states_at_fermi_level_with_spin_orbit_per_eV_per_atom": 0.55, "dimensions_of_bonding": 3, "is_polar": false, "nearest_neighbours_Å": {"Ba–Br": 3.42, "Ba–Tl": 3.48}, "neighbours": {"Ba1": "3 Br at 3.43 Å and 2 Tl at 3.57 Å [BaBr₃, with angles of 69 and 88°]", "Ba2": "1 Br at 3.42 Å, 3 Tl (2 at 3.48 and 1 at 4.44 Å) and 8 Ba at 4.16 to 4.50 Å", "Ba3": "2 Br at 3.42 Å and 3 Tl (1 at 3.57 and 2 at 3.62 Å)", "Tl": "8 Ba (7 at 3.48 to 3.62 and 1 at 4.44 Å)", "Br": "6 Ba (3 at 3.42 and 3 at 3.43 Å) [BrBa₆ octahedron, angles 81 to 111°]"}, "lowest_mixture_of_other_formulas": [{"formula": "Ba2Tl", "space_group": "Pnma", "share_of_atoms": 0.6, "formation_energy_eV_per_atom": -0.421, "structure_is_by_analogy": true}, {"formula": "BaBr2", "space_group": "Pnma", "share_of_atoms": 0.3, "formation_energy_eV_per_atom": -2.556, "structure_is_from": "the Materials Project"}, {"formula": "Ba", "share_of_atoms": 0.1}], "energy_above_that_mixture_meV_per_atom": 12}, "notes_on_the_results": {"notes": ["DFT reaches this structure both by itself and after a learned potential has taken the relaxation's first steps. No distortion of lower symmetry was looked for, except any that an order of spins or orbitals brings, so the crystal may be unstable against one.", "A rougher run with slight opposed spins ended close enough in energy to parallel spins that those may not be the lowest, so the kind of order isn't decided.", "Through its 3 Br, Ba1 shares edges with 3 Ba, and corners with 9 Ba (Ba–Br–Ba 82 to 163°). Through its 1 Br, Ba2 shares corners with 5 Ba (Ba–Br–Ba 81 to 162°). Through its 2 Br, Ba3 shares an edge with 1 Ba, and corners with 8 Ba (Ba–Br–Ba 81 to 163°). That count leaves out Tl."]}, "run_times": {"relaxation_and_ground_state": ["The learned potential PET-MAD, first guess at the structure, which DFT may not use (10 atoms): 13 s on 4 vCPUs (Intel Xeon).", "Our DFT code, r²SCAN+rVV10 single point, 3 runs (10 atoms): from 14 s (72 k-points, light settings) to 31 s (24 k-points, spin-polarised) on 4 vCPUs (Intel Xeon), summing to 70 s.", "Our DFT code, r²SCAN+rVV10 single point, 10 runs (spin-polarised, light settings): from 6 s (10 atoms, 72 k-points) to 42 s (20 atoms, 36 k-points) on 16 vCPUs, summing to 2.9 min.", "Our DFT code, r²SCAN+rVV10 relaxation, 6 runs (10 atoms): from 17 s (100 k-points, 6 steps) to 56 s (210 k-points, spin-polarised, 6 steps) on 16 vCPUs, summing to 2.9 min.", "Our DFT code, r²SCAN+rVV10 single point with band energies (10 atoms, 210 k-points, bands at 162 k-points, spin-polarised): 41 s on 16 vCPUs (AMD EPYC).", "Our DFT code, r²SCAN+rVV10 single point with density of states (10 atoms, 48 k-points, 384-point k-mesh for the density of states, spin-polarised): 20 s on 16 vCPUs (AMD EPYC).", "Our DFT code, r²SCAN+rVV10+SOC single point with density of states (10 atoms, 48 k-points, 384-point k-mesh for the density of states): 1.8 min on 16 vCPUs (Intel Xeon).", "Together these used 2.4 vCPU-hours."]}}